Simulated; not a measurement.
{"formula": "ZrCl4", "space_group": "P2/c", "property": "relaxed structure and ground state", "method": {"name": "BLYP", "program": "dft", "in_general": "The crystal is relaxed with density functional theory in a plane-wave PAW code, using BLYP, a GGA functional, with spin. DFT starts from a learned potential's guess (PET-MAD or PET-OMat) where that lies near the starting structure, and from the starting structure too where the guess goes far. A few collinear magnetic orders are tried wherever a moment survives, and the relaxation keeps the starting symmetry unless such an order lowers it. All this is at 0 K, for perfectly ordered crystals, without zero-point energy, spin–orbit coupling, a Hubbard U or long-range dispersion forces.", "caveats": ["A structure of 1931 has it as cubic. This is the accepted monoclinic one, with chains of octahedra."]}, "caution": "Some of these results are doubtful; see the notes after them.", "values": {"volume_Å3_per_atom": 87.65, "density_g_per_cm3": 0.88, "formation_energy_eV_per_atom": -1.941, "band_gap_eV": 3.69, "least_direct_gap_eV": 3.69, "magnetic_order": "none"}, "structure": {"cell": {"a": 10.786, "b": 12.689, "c": 6.5, "beta": 99.85}, "sites": [["Zr", "2e", 0, 0.0998, 0.25], ["Cl", "4g", 0.1301, 0.0629, 0.9674], ["Cl", "4g", 0.1474, 0.2196, 0.4266]], "relaxed_in": "BLYP", "starting_structure": "a measured one from the Crystallography Open Database", "before_relaxation": {"space_group": "P2/c", "cell": {"a": 6.361, "b": 7.407, "c": 6.256, "beta": 109.3}, "sites": [["Zr", "2e", 0, 0.1641, 0.25], ["Cl", "4g", 0.2263, 0.1076, 0.9978], ["Cl", "4g", 0.2552, 0.3629, 0.4795]]}}, "measured": ["The calculation began from the structure of COD 1537550 (Krebs, Zeitschrift für anorganische und allgemeine Chemie 378, 263, 1970)."], "notes_on_the_results": {"notes": ["Relaxed ZrCl₄: space group P2/c, 10 atoms in the primitive cell, 87.65 Å³ per atom, 0.88 g/cm³", "Neighbours: Zr has 6 Cl (2 at 2.35, 2 at 2.54 and 2 at 2.75 Å) [ZrCl₆ octahedron, uneven bonds, angles 78 to 100°]. Cl1 has 2 Zr at 2.54 and 2.75 Å (102° apart). Cl2 has 1 Zr at 2.35 Å.", "The strongest bonds, judged by their lengths, form chains, and the shortest contact between those is Cl–Cl at 7.82 Å.", "DFT ends in this structure from a learned potential's guess, which lay near the starting structure.", "Formation energy: −1.941 eV per atom, from hcp Zr (space group P6_3/mmc) and Cl₂ molecules.", "Magnetism: no moments survive from a start with parallel spins.", "Band gap (BLYP): 3.69 eV, direct, at Γ. The conduction bands are as low at the zone-boundary point k = (0, 0.5, 0), to within 0.01 eV. Here k is in the reciprocal axes of the conventional cell."], "on_the_method": {"caveats": ["Its layers, chains or molecules are all but unbound in this functional, so its volume probably depends on where the relaxation stopped."]}}, "run_times": {"this_calculation": ["BLYP single point (10 atoms, 36 k-points, spin-polarised): 6 s on 4 vCPUs (AMD EPYC).", "BLYP relaxation, 2 runs (10 atoms): 8 s (12 k-points, 2 steps) and 68 s (36 k-points, 27 steps) on 4 vCPUs (AMD EPYC).", "BLYP relaxation (10 atoms, 48 k-points, 2 steps): 8 s on 16 vCPUs (AMD EPYC).", "BLYP single point with band energies (10 atoms, 12 k-points, bands at 48 k-points): 18 s on 16 vCPUs (Intel Xeon).", "BLYP single point with band energies (10 atoms, 12 k-points, bands at 10 k-points): 9 s on 4 vCPUs (AMD EPYC).", "Together these used 13 vCPU-minutes."]}}